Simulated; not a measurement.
{"step": "SiH3OC(CH3)(CHC(CH3)(O))* → SiH2OC(CH3)(CHC(CH3)(O))* + H*", "face": "Ru(10-15)", "about": "Part of a network of reactions for the thermal atomic layer deposition of Ru on itself. The slab was cut from the crystal at rev-vdW-DF2's lattice (a = 2.711, c = 4.276 Å), and is 7.2 Å thick, with its lowest 50% of atoms held. It has narrow (0001) terraces, between steps of both close-packed sorts. In rev-vdW-DF2's tests of this slab with Cl, CO and an adatom, a finer k-mesh than the energies' moved an energy of adsorption by up to 0.01 eV (0.6%), a wider cell (where the site was the same) by 0.01 eV (0.6%), and more held layers by 0.13 eV (7.0%), where the percentages are of those energies' mean size.", "method": "Plane-wave PAW DFT in our DFT code. rev-vdW-DF2 made the structures and vibrations, from starts that learned potentials proposed, and r²SCAN+rVV10, optB88-vdW and RPBE are single points on those structures. optB88-vdW is close kin to rev-vdW-DF2, so their agreement shows little, and RPBE has no dispersion, so it binds large fragments too weakly. A star marks what is adsorbed. Each fragment is alone in its cell on a clean face, where a film that grows is crowded and rough. Energies are electronic, with no zero-point energy unless they say so. The slab is Ru80, with its lowest 40 atoms held, in a cell of 1.35 nm² by 27.5 Å, with a dipole correction. Its k-mesh is 2×2 shifted for structures and 3×3 for energies, which are extrapolated from a Gaussian smearing of 0.2 eV. Each energy had a search for lower electronic states. rev-vdW-DF2's also tested for a magnet, and the other methods have spin only where it found one. Wavenumbers are with the slab held still, so by the reduced mass the stretch of a bond to one of its atoms is too low, by up to about half where that atom is much the lighter. Reactants and products are each at their lowest found, and apart, from runs that aren't among those timed here. For a metal complex that any cycle doses, a whole silane, H2, O2, O3 and N2O, that is only among the forms in which it lands from the gas. Free molecules and solids were relaxed in rev-vdW-DF2 too, in cells and meshes of their own, and each method has one cutoff for them and the slab. Atoms count as bonded within 1.22 times the sum of their covalent radii plus 0.1 Å, and hollows of different stacking aren't told apart.", "search": "The learned potential PET-MAD began 18 scans and 40 guesses with the bonds half made, and refined the lowest, which it also tried at 24 other places. Another learned potential climbed from 32 copies of the lowest tops. DFT tried 3 of the lowest paths, and a lower one may exist. Moves between sites and conformers are taken to be faster than the step. One calculator jumped between all these structures, which is the likely cause of any warning on its trajectory's energy.", "known_errors": ["Against 15 barriers of small molecules on Ru, Rh, Ir and NiAl, derived from measurements (three are those of functionals that match molecular beams, one of them RPBE), the mean absolute error was 0.41 eV (46% of the mean size) in rev-vdW-DF2, 0.50 (55%) in r²SCAN+rVV10, 0.35 (39%) in optB88-vdW and 0.16 (18%) in RPBE. On average rev-vdW-DF2 put the 7 from the gas 0.56 eV (77%) too low, the 5 splittings on the surface 0.29 eV (31%) too low and the 3 recombinations 0.28 eV (22%) too high. In rev-vdW-DF2, 29 differences between them of over 0.2 eV (0.87 on average) were 58% off, and 86% had the right sign. So rev-vdW-DF2 missed our pass mark (0.2 eV and 25%, with differences under 50% off and 85% right in sign). RPBE met it. Trends between faces are barely tested. No measured case had a halogen, a precursor or a large ligand, or was on Mo or a silicide.", "A random 162 steps were searched again on PET-MAD alone, about three times as hard and from another seed. In rev-vdW-DF2 its top was over 0.1 eV lower (about 14% of a typical barrier) in 24, and that much higher in 11. Only 10 of the lower ones were converged saddles that lead to the products, and those were at most 0.5 eV lower.", "As a test of the program alone, VASP made r²SCAN+rVV10 single points on the same structures for 1099 steps of smaller fragments without spin. Its barriers differed from our DFT code's by a mean 0.004 eV (0.6% of their mean size), and by at most 0.03."], "outcome": "On the lowest proposed path DFT found no saddle, and its start relaxed straight to the products. The top is no stationary point: DFT relaxed it with its reacting coordinates held where PET-MAD's path was highest, and with springs on any other bond within the adsorbate that was about to part.", "in_rev-vdW-DF2": {"apart": {"SiH2OC(CH3)(CHC(CH3)(O))*": "C to 1 Ru (×3); O to 2 Ru; Si to 5 Ru; H to 1 Ru (×2)", "H*": "H to 2 Ru"}, "along_the_path": {"top": {"eV_against_the_top_on_the_structures_mesh": 0.0, "parting_Si15–H16_Å": 1.49, "bonded": "O to 1 Ru"}, "after": {"eV_against_the_top_on_the_structures_mesh": -2.47, "parting_Si15–H16_Å": 2.85, "bonded": "O to 2 Ru; Si to 3 Ru; H to 2 Ru; H to 1 Ru"}}, "at_the_top": {"bonds_to_the_slab_Å": {"O6–Ru(s)": [2.02]}, "own_bonds_Å": {"C1–C5": 1.49, "C5–O6": 1.28, "C5–C7": 1.43, "C7–C9": 1.38, "C9–C10": 1.48, "C10–H12": 1.15, "C9–O14": 1.35, "O14–Si15": 1.69, "Si15–H16": 1.49, "Si15–H17": 1.48, "Si15–H18": 1.48}, "bader_charge_e": -0.1, "bader_charges_e": {"C1": -0.01, "C5": 0.78, "O6": -1.13, "C7": -0.03, "C9": 0.57, "C10": -0.0, "O14": -1.35, "Si15": 2.79}, "work_function_eV": {"clean": 4.87, "with_it": 3.93}, "d_band_centre_of_the_bonded_atoms_when_clean_eV": -1.32, "largest_move_of_a_slab_atom_Å": 0.05, "wavenumbers_cm-1": "15 25 32 37 55 86 98 109 134 145 165 200 280 313 368 398 477 509 561 583 676 702 731 792 878 906 920 926 957 972 981 996 1022 1184 1262 1274 1315 1352 1365 1393 1405 1410 1432 1540 2177 2222 2228 2412 2780 2949 3005 3035 3077 3077", "structure_Å": "C1 0.00 0.00 2.45; H2 0.64 0.89 2.35; H3 -0.67 0.10 3.31; H4 -0.62 -0.03 1.52; C5 0.84 -1.23 2.50; O6 1.90 -1.30 1.79; C7 0.41 -2.35 3.27; H8 -0.54 -2.21 3.80; C9 1.04 -3.57 3.37; C10 2.34 -3.94 2.78; H11 2.79 -4.77 3.33; H12 2.14 -4.37 1.74; H13 3.03 -3.10 2.69; O14 0.47 -4.60 4.03; Si15 -1.11 -4.70 4.64; H16 -2.08 -4.43 3.55; H17 -1.19 -6.10 5.14; H18 -1.27 -3.74 5.75; Ru(s) 2.49 -0.88 -0.10"}}, "notes": ["SiH3OC(CH3)(CHC(CH3)(O))* has no energy, as it relaxed to SiHOC(CH3)(CHC(CH3)(O))* + 2 H*."], "doubts": ["Some of these results are doubtful; see the notes after them."], "notes_on_the_results": {"doubts": ["On PET-MAD the molecule broke as it landed in 96 of 112 tries, so it probably also has a faster way to split than this one."]}, "run_times": ["a search for a fragment's poses with the learned potential PET-MAD (98 atoms): 1,427 s on 16 vCPUs (Intel Xeon).", "a search for a step's saddles with the learned potential PET-MAD (98 atoms): 1,713 s on 16 vCPUs (AMD EPYC).", "rev-vdW-DF2 search for a saddle and its ends in our DFT code, with the learned potential PET-MAD choosing the steps (98 atoms): 1,389 s on 16 vCPUs (AMD EPYC).", "rev-vdW-DF2 relaxation of a slab in our DFT code (80 atoms): 45 s on 16 vCPUs (AMD EPYC).", "rev-vdW-DF2 single point on a slab in our DFT code, with a search for lower electronic states, 3 runs (80 to 98 atoms): 48 to 776 s each on 16 vCPUs (AMD EPYC, Intel Xeon).", "r²SCAN+rVV10 single point on a slab in our DFT code, with a search for lower electronic states, 2 runs (80 to 98 atoms): 332 to 507 s each on 16 vCPUs (AMD EPYC, Intel Xeon).", "optB88-vdW single point on a slab in our DFT code, with a search for lower electronic states, 2 runs (80 to 98 atoms): 48 to 142 s each on 16 vCPUs (AMD EPYC, Intel Xeon).", "RPBE single point on a slab in our DFT code, with a search for lower electronic states, 2 runs (80 to 98 atoms): 76 to 162 s each on 16 vCPUs (AMD EPYC, Intel Xeon).", "searches for saddles and their ends with a learned potential, and not DFT (98 atoms): 39 s on one shared H100.", "rev-vdW-DF2 force constants of an adsorbate by finite differences in our DFT code, 3 runs (98 atoms): 1,356 to 3,040 s each on 16 vCPUs (Intel Xeon)."]}